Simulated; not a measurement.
{"what": "The passage of one Ga atom through monolayer h-BN with a Stone–Wales defect.", "series": ["Metals through monolayer h-BN with a Stone–Wales defect (the metal changes)", "Ga through openings in monolayer h-BN (the opening changes)", "Ga through sheets with a Stone–Wales defect (the sheet changes)"], "method": "Plane-wave PAW DFT in our DFT code, with a smooth cutoff about 510 eV, Gaussian smearing of 0.01 eV, a dipole correction and a search for lower electronic states at each minimum and top. Structures, and every value that names no other method, are from r²SCAN+rVV10 on Γ alone, at its own lattice constant. The values of HSE06+rVV10, rev-vdW-DF2, RPBE are single points at those structures, and not their own minima or saddles. HSE06's rVV10 has our DFT code's own fitted damping. RPBE has no dispersion. The periodic cell is neutral, with one guest, and the sheet free-standing, with no substrate, metal film or field. Energies are static, with no zero-point or thermal terms, and with collinear spin and no spin–orbit coupling.", "search": "The learned potential PET-MAD-S 1.6 proposed the structures: it dropped the atom on up to ten spots of each face (or of one, where they're alike) and put it at 16 random places in the sheet, all within 2.5 Å of the defect's middle, and relaxed 8 ways through, of which 1 had its minima relaxed in DFT. The minima and tops given here were then relaxed in r²SCAN+rVV10, with every atom free and the cell fixed, the tops by a climbing elastic band. The atom was also dropped into the widest channel in r²SCAN+rVV10 itself. The path is the lowest over all those hops, which may be joined through copies by symmetry. Hops that looked far lower than the highest weren't climbed. No path was tried on which the atom stays behind in place of one of the sheet's, so a lower route may exist.", "lab_check": "The barriers are unchecked, as we found no measured one for a metal's passage through a known opening. Against related measurements, mostly on supported sheets or bulk crystals, r²SCAN+rVV10 missed two of our marks. Taking a top under the free atom's energy plus 0.3 eV as passable, it gave 4 of 5 reported outcomes (3 of them inferred with DFT's help), but not the only one that was blocked, Au at bilayer silica. For K on graphene it gave a binding 46% (0.46 eV) stronger, and a height just over 7% lower, than those on graphite, against marks of 25% and 7%. It met our marks on 6 bond lengths in graphene's holes (1.2% off on average; 4 are EXAFS fits of N-doped carbon powders) and on adatoms' sites and magnetism (5 of 6 right, but not Co's site).", "known_errors": "The search can miss a lower path or minimum. A second one, with other random starts and twice the effort, moved 5 of 58 random cases' barriers by over 0.1 eV: one down by 0.4 eV (53%), and four up by 8 to 14%. Another learned potential led DFT to a barrier over 0.1 eV lower in 2 of 27 (by 4 to 5%), and to such a deeper minimum in 1 of 28 (by 7% of its binding). Cells about twice as large moved 10 barriers by 0.05 eV on average (1.5% of their mean, but 45% of the smallest), and their binding energies by up to 7%, though the cases that depend most on the k-mesh weren't among them. In 4 cases VASP, on the same structures, differed by up to 0.02 eV in the barrier (at most 8%) and up to 0.13 eV in the binding energy (29% of that one).", "definitions": "A minimum counts if the guest has pulled none of the sheet's atoms from its place and lies within 3.3 Å of the defect's axis, or else only where no other was found. A landing is the lowest such one that an atom dropped from that side relaxed into, which can lie within the sheet, or at which the proposed paths stopped at over 0.5 Å from the middle on that side, if the way from there has the same top. A barrier is the path's top over that landing, so it leaves out the energy to get away again afterwards. The binding energy is the free atom's and the empty sheet's, less that of the deepest minimum that counts, which needn't lie on the path. A height is over the sheet's middle plane, as that lies about the atom. The solid metal is α-Ga.", "empty_sheet": {"cell": "B36N36", "unstrained_lattice_constant_A": 2.499, "faces_are_alike": false, "widest_straight_channel_radius_to_the_nuclei_A": 1.52, "buckling_A": 1.64, "cell_moment_muB": {"r²SCAN+rVV10": 0.0, "HSE06+rVV10": 0.0, "rev-vdW-DF2": 0.0, "RPBE": 0.0}, "highest_filled_and_lowest_empty_level_from_the_upper_vacuum_eV": {"r²SCAN+rVV10": [-5.66, -1.74], "HSE06+rVV10": [-6.22, -1.52]}, "about": "This is the lowest form that was found from starts near the plain cut. One whose atoms have hopped to other sites could be lower.", "largest_move_as_the_opening_relaxed_A": 0.89}, "free_atom_moment_muB": {"r²SCAN+rVV10": 1.0, "HSE06+rVV10": 1.0, "rev-vdW-DF2": 1.0, "RPBE": 1.0}, "outcome": "In the atom's deepest minimum the rotated bond has turned back, so the defect is gone, which gains the sheet alone 7.2 eV in r²SCAN+rVV10. The lowest path that was found goes by way of that healed sheet, so its top is no barrier for passing through the defect, and neither that nor a binding energy is given.", "landing_from_above": {"height_A": 2.3, "nearest_neighbours_A": {"B": [2.49, 2.58], "N": [2.56]}, "guest_hirshfeld_moment_muB": 0.42, "guest_bader_charge_e": 0.32, "largest_move_of_a_sheet_atom_A": 0.21, "cell_moment_muB": {"r²SCAN+rVV10": 1.0, "HSE06+rVV10": 1.0, "rev-vdW-DF2": 1.0, "RPBE": 1.0}, "highest_filled_and_lowest_empty_level_from_the_upper_vacuum_eV": {"r²SCAN+rVV10": [-3.53, -2.54], "HSE06+rVV10": [-3.7, -2.37]}}, "landing_from_below": {"height_A": -2.39, "nearest_neighbours_A": {"N": [2.48], "B": [2.54, 2.59, 2.68]}, "guest_hirshfeld_moment_muB": 0.41, "guest_bader_charge_e": 0.34, "largest_move_of_a_sheet_atom_A": 0.16, "cell_moment_muB": {"r²SCAN+rVV10": 1.0, "HSE06+rVV10": 1.0, "rev-vdW-DF2": 1.0, "RPBE": 1.0}, "highest_filled_and_lowest_empty_level_from_the_upper_vacuum_eV": {"r²SCAN+rVV10": [-3.6, -2.59], "HSE06+rVV10": [-3.82, -2.47]}}, "deepest_minimum": {"height_A": 2.73, "nearest_neighbours_A": {"N": [2.72], "B": [3.02, 3.02]}, "guest_hirshfeld_moment_muB": 0.77, "guest_bader_charge_e": 0.06, "sheet_bonds_opened": ["B–B from 1.69 to 2.49 Å", "N–N from 1.45 to 2.50 Å"], "sheet_bonds_made": ["B–N from 2.47 to 1.45 Å", "B–N from 2.64 to 1.44 Å"], "largest_move_of_a_sheet_atom_A": 1.05, "cell_moment_muB": {"r²SCAN+rVV10": 1.0, "HSE06+rVV10": 1.0, "rev-vdW-DF2": 1.0, "RPBE": 1.0}, "highest_filled_and_lowest_empty_level_from_the_upper_vacuum_eV": {"r²SCAN+rVV10": [-3.06, -2.38], "HSE06+rVV10": [-3.23, -2.15]}}, "top_of_the_path": {"height_A": 2.51, "nearest_neighbours_A": {"N": [2.23, 2.33]}, "guest_hirshfeld_moment_muB": 0.39, "guest_bader_charge_e": 0.37, "largest_move_of_a_sheet_atom_A": 0.68, "cell_moment_muB": {"r²SCAN+rVV10": 1.0, "HSE06+rVV10": 1.0, "rev-vdW-DF2": 1.0, "RPBE": 1.0}, "highest_filled_and_lowest_empty_level_from_the_upper_vacuum_eV": {"r²SCAN+rVV10": [-2.9, -2.47], "HSE06+rVV10": [-2.99, -2.2]}, "energy_of_bending_the_sheet_alone_eV": 0.55}, "path": {"about": "From above to below, in r²SCAN+rVV10. Energies count from the landing from above, and the images' include the smearing's entropy.", "steps": [{"minimum_eV": 0.0, "height_A": 2.3, "nearest_neighbours_A": {"B": [2.49, 2.58], "N": [2.56]}}, {"hop": "climbed", "top_eV": 0.64, "images_height_A": [2.3, 2.38, 2.49, 2.5, 2.44, 2.46, 2.51, 2.31, 2.73], "images_eV": [0.0, 0.12, 0.12, 0.06, 0.19, 0.07, 0.64, -5.4, -6.7], "images_cell_moment_muB": [1.0, 1.0, 1.0, 1.0, 1.0, 1.0, 1.0, 1.0, 1.0], "its_dips_relaxed": [{"minimum_eV": -0.03, "height_A": 2.48, "nearest_neighbours_A": {"B": [2.35]}}, {"minimum_eV": 0.0, "height_A": 2.29, "nearest_neighbours_A": {"B": [2.49, 2.58], "N": [2.56]}}]}, {"minimum_eV": -6.7, "height_A": 2.73, "nearest_neighbours_A": {"N": [2.72], "B": [3.02, 3.02]}}, {"hop": "climbed", "top_eV": -0.11, "images_height_A": [2.73, 2.74, 2.76, 2.44, 2.16, 1.56, 1.24, 1.05, 0.81], "images_eV": [-6.7, -6.69, -6.59, -5.94, -1.42, -0.11, -0.6, -0.73, -0.78], "images_cell_moment_muB": [1.0, 1.0, 1.0, 1.0, 1.0, 1.0, 1.0, 1.0, 1.0]}, {"minimum_eV": -0.78, "height_A": 0.81, "nearest_neighbours_A": {"N": [1.81, 1.81]}}, {"hop": "climbed", "top_eV": -0.28, "images_height_A": [0.81, 0.54, -0.72, -1.07, -1.44, -1.9, -2.24, -2.74, -2.74], "images_eV": [-0.78, -0.75, -0.67, -0.6, -0.28, -1.12, -4.43, -6.52, -6.7], "images_cell_moment_muB": [1.0, 1.0, 1.0, 1.0, 1.0, 1.0, 1.0, 1.0, 1.0]}, {"minimum_eV": -6.7, "height_A": -2.74, "nearest_neighbours_A": {"N": [2.72], "B": [3.04, 3.04]}}, {"hop": "climbed", "top_eV": 0.64, "images_height_A": [-2.74, -2.73, -2.14, -2.51, -2.46, -2.39, -2.48, -2.48, -2.48], "images_eV": [-6.7, -6.43, -1.57, 0.64, 0.07, 0.08, 0.18, 0.07, -0.03], "images_cell_moment_muB": [1.0, 1.0, 1.0, 1.0, 1.0, 1.0, 1.0, 1.0, 1.0], "its_dips_relaxed": [{"minimum_eV": 0.0, "height_A": -2.31, "nearest_neighbours_A": {"B": [2.49, 2.58], "N": [2.56]}}]}, {"minimum_eV": -0.03, "height_A": -2.48, "nearest_neighbours_A": {"B": [2.34]}}, {"hop": "climbed", "top_eV": 0.12, "images_height_A": [-2.48, -2.37, -2.47, -2.42, -2.39], "images_eV": [-0.03, -0.01, 0.12, -0.02, -0.1], "images_cell_moment_muB": [1.0, 1.0, 1.0, 1.0, 1.0]}, {"minimum_eV": -0.1, "height_A": -2.39, "nearest_neighbours_A": {"N": [2.48], "B": [2.54, 2.59, 2.68]}}], "crosses_this_far_from_the_axis_A": 0.4}, "structures": {"about": "Cartesian positions in Å, from r²SCAN+rVV10, of the guest and of 24 of the sheet's atoms about its way.", "cell": [[14.996, 0.0, 0.0], [-7.498, 12.987, 0.0], [0.0, 0.0, 14.0]], "empty": ["B -0.38 -0.44 -0.41", "N 0.29 0.62 0.12", "B -1.72 2.45 0.18", "N -0.36 1.90 0.38", "N -1.79 3.93 0.28", "B 0.43 -1.92 -0.59", "N 1.75 -2.51 -0.36", "B 1.76 0.66 0.34", "N 2.94 -0.26 0.14", "B 0.75 2.72 0.72", "N 1.98 1.99 0.79", "B -0.60 4.75 0.47", "N 0.67 4.13 0.76", "B 2.96 -1.73 -0.09", "B 3.22 2.64 0.67", "N -4.33 -0.40 -0.32", "N -3.21 -2.63 -0.62", "B -3.01 0.27 -0.32", "N -1.82 -0.55 -0.58", "B -4.26 2.45 -0.03", "N -2.97 1.72 -0.06", "B -0.67 -4.13 -0.63", "B -1.95 -1.98 -0.74", "N -0.71 -2.74 -0.86"], "landing_from_above": ["Ga 0.37 -1.25 2.04", "B -0.40 -0.49 -0.20", "N 0.28 0.62 0.29", "B -1.72 2.44 0.26", "N -0.35 1.89 0.50", "N -1.79 3.92 0.33", "B 0.40 -1.93 -0.45", "N 1.75 -2.52 -0.22", "B 1.77 0.66 0.47", "N 2.95 -0.26 0.21", "B 0.76 2.74 0.76", "N 1.99 2.01 0.83", "B -0.60 4.75 0.48", "N 0.68 4.14 0.75", "B 2.97 -1.73 -0.01", "B 3.23 2.65 0.66", "N -4.33 -0.41 -0.32", "N -3.22 -2.63 -0.72", "B -3.02 0.26 -0.26", "N -1.83 -0.57 -0.49", "B -4.26 2.45 0.02", "N -2.97 1.71 0.01", "B -0.67 -4.12 -0.70", "B -1.96 -1.98 -0.78", "N -0.71 -2.72 -0.90"], "landing_from_below": ["Ga -0.49 -1.14 -2.81", "B -0.36 -0.46 -0.31", "N 0.29 0.61 0.28", "B -1.71 2.44 0.23", "N -0.36 1.89 0.46", "N -1.79 3.93 0.31", "B 0.44 -1.89 -0.57", "N 1.76 -2.51 -0.33", "B 1.76 0.65 0.44", "N 2.94 -0.26 0.22", "B 0.75 2.73 0.76", "N 1.98 2.00 0.83", "B -0.60 4.75 0.47", "N 0.67 4.13 0.75", "B 2.96 -1.73 -0.04", "B 3.23 2.64 0.67", "N -4.33 -0.40 -0.31", "N -3.22 -2.63 -0.65", "B -3.02 0.27 -0.30", "N -1.82 -0.56 -0.56", "B -4.26 2.45 -0.01", "N -2.97 1.71 -0.03", "B -0.67 -4.13 -0.70", "B -1.97 -1.98 -0.75", "N -0.72 -2.72 -0.92"], "deepest_minimum": ["Ga -0.28 1.61 2.77", "B -0.63 0.35 0.04", "N 0.63 -0.36 0.02", "B -1.88 2.53 0.04", "N -0.62 1.80 0.08", "N -1.87 3.97 0.02", "B 0.62 -1.81 0.01", "N 1.87 -2.53 0.01", "B 1.88 0.36 0.02", "N 3.12 -0.36 0.01", "B 0.63 2.53 0.04", "N 1.88 1.80 0.02", "B -0.62 4.69 0.00", "N 0.63 3.97 -0.03", "B 3.12 -1.80 0.00", "B 3.13 2.53 0.00", "N -4.37 -0.36 -0.01", "N -3.12 -2.53 -0.02", "B -3.13 0.36 0.00", "N -1.88 -0.36 -0.02", "B -4.38 2.53 0.01", "N -3.12 1.80 0.02", "B -0.63 -3.97 0.00", "B -1.88 -1.81 -0.02", "N -0.62 -2.53 0.00"], "top_of_the_path": ["Ga -0.58 0.72 2.79", "B -0.36 -0.47 -0.08", "N 0.31 0.42 0.77", "B -1.77 2.47 0.41", "N -0.44 1.92 0.80", "N -1.82 3.95 0.36", "B 0.45 -1.89 -0.45", "N 1.77 -2.50 -0.23", "B 1.80 0.60 0.61", "N 2.96 -0.29 0.35", "B 0.74 2.71 0.74", "N 1.98 2.00 0.73", "B -0.61 4.75 0.38", "N 0.68 4.11 0.54", "B 2.98 -1.75 0.07", "B 3.21 2.64 0.48", "N -4.32 -0.39 -0.22", "N -3.19 -2.60 -0.63", "B -3.01 0.27 -0.13", "N -1.80 -0.53 -0.34", "B -4.28 2.46 0.09", "N -3.00 1.72 0.14", "B -0.65 -4.09 -0.66", "B -1.93 -1.94 -0.65", "N -0.69 -2.68 -0.79"]}, "run_times": ["relaxation with r²SCAN+rVV10 in our DFT code (2 atoms): 4 s on 8 vCPUs (AMD EPYC).", "starting structures, relaxed by the learned potential PET-MAD-S 1.6 (72 atoms): 128 s on 4 vCPUs (AMD EPYC).", "r²SCAN+rVV10 relaxations in our DFT code, with searches for lower electronic states, 20 runs (72 to 73 atoms): 30 to 698 s each on 16 vCPUs (AMD EPYC, Intel Xeon).", "a search for resting places and paths, by the learned potential PET-MAD-S 1.6 (73 atoms): 1,311 s on 8 vCPUs (Intel Xeon).", "r²SCAN+rVV10 climbing elastic band in our DFT code, with a search for lower electronic states at its top, 5 runs (73 atoms): 873 to 2,123 s each on 16 vCPUs (AMD EPYC, Intel Xeon).", "single points in our DFT code, with searches for lower electronic states, by r²SCAN+rVV10, rev-vdW-DF2, RPBE, 6 runs (1 to 73 atoms): 46 to 297 s each on 16 vCPUs (AMD EPYC).", "HSE06+rVV10 single point in our DFT code, started from r²SCAN+rVV10's, with searches for lower electronic states, 4 runs (73 atoms): 17 to 22 s each on one H100.", "single points in our DFT code, with searches for lower electronic states, by r²SCAN+rVV10 (72 atoms): 28 s on 16 vCPUs (AMD EPYC).", "HSE06+rVV10 single point in our DFT code, started from r²SCAN+rVV10's, with searches for lower electronic states, 2 runs (1 to 72 atoms): 19 to 30 s each on one H200.", "r²SCAN+rVV10 relaxation of the solid metal in our DFT code (4 atoms): 29 s on 8 vCPUs (Intel Xeon)."]}